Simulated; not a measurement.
{"formula": "Cd2TeS", "space_group": "I-42d", "property": "lattice thermal conductivity", "of": {"temperature_K": 600}, "method": {"name": "the phonons' Boltzmann equation with three-phonon, four-phonon and isotope scattering, and wave-like tunnelling between branches, on forces from r²SCAN+rVV10", "program": "The DFT code, phono3py 4.13 and FourPhonon 1.3, with our own scripts for the force constants", "known_error": "In our tests near 300 K, some in PBEsol, crystals that were too anharmonic for this method or had imaginary modes came out at 0.3 to 4 times the measured value."}, "notes": ["Te and S are ordered here on sites with like surroundings, over which a real sample may mix them at random. The conductivity is the ordered model's. Scattering by disorder is left out, so the disordered alloy's may be several times lower, above all where it mixes unlike masses.", "Wavevectors q are in the reciprocal axes of the conventional cell.", "The values leave out spin–orbit coupling.", "The remaining notes are on the crystal's structure and ground state.", "Without spin–orbit coupling, a narrow gap in r²SCAN+rVV10 of a compound of Sb, Te, Hg or Tl can be too wide as well as too narrow.", "With spin–orbit coupling a gap in r²SCAN+rVV10 is usually too narrow, so it needn't be nearer the real one than the gap without."], "caution": "Some of these results are doubtful; see the notes after them.", "structure": {"cell": {"a": 6.185, "c": 12.311}, "sites": [["Cd", "8d", 0.2867, 0.25, 0.125], ["Te", "4a", 0, 0, 0], ["S", "4b", 0, 0, 0.5]], "relaxed_in": "r²SCAN+rVV10", "starting_structure": "a calculated one from the Alexandria database"}, "values": {"conductivity_W_per_m_K": null}, "ground_state": {"method": "r²SCAN+rVV10", "program": "dft", "energy_above_hull_meV_per_atom": 19, "magnetic_order": "none"}, "notes_on_the_results": {"notes": ["The conductivity isn't settled, since in displacements as large as thermal motion's at 600 K the cubic forces are 33.7% of the harmonic ones, and we trust force constants of the lattice at rest only up to 30%. Its phonons' widths are on average 5.1% of their frequencies. The fitted force constants give no imaginary phonon.", "The solution itself came to 1.58 W/(m K), as a mean over directions. That and the figures below may be far off, and count as no values. In our tests, crystals that were too anharmonic mostly came out at 0.4 to 0.9 times their measured conductivities, but CuI at 4 times. The force constants were fitted to the forces in 140 randomly displaced supercells, with Born charges found by perturbation theory with r²SCAN.", "By direction, the solution came to 1.56 W/(m K) in the plane of a and b, and 1.60 along c.", "The heat capacity is 1.39 MJ/(m³ K). In displacements as large as classical thermal motion's, the cubic forces are 34% of the harmonic ones. The strongest bonds set that figure, which says little of a loosely held atom. Over all the modes, most of which carry little heat, the phonons' widths are on average 5.1% of their frequencies, and would be 2.6% without four-phonon scattering. Four-phonon collisions make 37% of the scattering of those that carry the heat.", "Half of the heat is carried by phonons below 23 cm⁻¹, and nine tenths below 71, in a spectrum that reaches 287 and whose widest gap runs from 162 to 246. Half is carried by free paths of over 58 nm, in modes that hold 0.48% of the heat capacity. Half is carried by phonons that are faster than 1.8 km/s, and half by those that live longer than 31 ps. These medians follow whichever modes still carry the heat, so more scattering can raise them.", "By frequency, in steps of 10 cm⁻¹ from zero, the shares of the heat are 11, 35, 25, 8, 4, 4, 3, 2, 2 and 2%, with 4% above 100. By branch, counted from the lowest at each wavevector, the first 6 carry 29, 29, 21, 1, 2 and 3%, and the other 18 together 16%.", "These are the 8 modes with the largest shares of the heat on this mesh of 1,210 wavevectors, each with its number of equivalent wavevectors, its frequency, speed and lifetime, and their joint share: branch 3 at q = (1/11, 0, 0), ×4, 17 cm⁻¹, 3.4 km/s, 81 ps, 6.5%; branch 2 at q = (1/11, 0, 0), ×4, 10 cm⁻¹, 1.9 km/s, 190 ps, 4.5%; branch 3 at q = (1/11, 0, 1/5), ×8, 27 cm⁻¹, 3.4 km/s, 26 ps, 4.0%; branch 1 at q = (1/11, 0, 0), ×4, 9 cm⁻¹, 1.8 km/s, 170 ps, 3.6%; branch 3 at q = (0, 0, 1/5), ×2, 18 cm⁻¹, 3.3 km/s, 77 ps, 3.5%; branch 3 at q = (1/11, 1/11, 0), ×4, 25 cm⁻¹, 3.5 km/s, 46 ps, 3.4%; branch 2 at q = (1/11, 0, 1/5), ×8, 16 cm⁻¹, 2.0 km/s, 52 ps, 2.7%; branch 1 at q = (0, 0, 1/5), ×2, 10 cm⁻¹, 1.9 km/s, 170 ps, 2.5%. The modes nearest Γ also stand for the longer waves that the mesh misses, so their shares, and those of the lowest frequencies, depend on the mesh. The four-phonon rates are sampled at random, so the lifetime and share of a mode that is scattered mostly that way can be far off.", "It would be 75% higher without four-phonon scattering, the same with one isotope of each element, and the same by relaxation times, which treat every collision as resisting the flow. The rise without four-phonon scattering is more than those collisions' share suggests, partly since it rests on modes with little other scattering, which are sampled coarsely. Tunnelling between modes gives 8% of it, or 0.12 W/(m K), which is left out of the shares of the heat above. Our own correction for the longest sound waves, which phono3py's mesh samples poorly, gives 15% of the conductivity. In grains of 100 nm, whose walls scatter every phonon, it is 0.99 W/(m K), or 63% as much. Of the heat in those grains, tunnelling aside, half is carried below 28 cm⁻¹ and nine tenths below 87, and the lowest three branches carry 65%. With the bulk crystal's tunnelling, the conductivity within such a grain is 1.00 W/(m K) along a, 1.00 along b and 0.97 along c. Tunnelling isn't calculated again for the mean values without four-phonon scattering, with one isotope of each element and in grains, but is held at 0.12 W/(m K).", "By the fitted force constants, the lowest optical mode at Γ is 39 cm⁻¹, moving the atoms mostly perpendicular to c, with 68% of its kinetic energy on Cd and 30% on Te; and the lowest mode of the waves that double the cell, at q = (1/2, 1/2, 0), is 30 cm⁻¹, with 59% of its kinetic energy on Cd and 37% on Te. Under 40 cm⁻¹ the fit can be off by tens of cm⁻¹, and can hide a weak instability.", "At 600 K its phonons are strongly damped. Heat then also shifts their frequencies, which is left out, and can change the value by a third or more.", "A separate calculation of its harmonic spectrum, by frozen waves, found no imaginary mode at its own wavevectors.", "The remaining notes are on the crystal's structure and ground state.", "Learned potentials relaxed some other structures of this formula and put them higher, and DFT didn't calculate them, so one may still be lower."]}, "run_times": {"this_property": ["Drawing of randomly displaced supercells: 1 s on 4 vCPUs (Intel Xeon).", "r²SCAN+rVV10 single point, 128 runs: from 8 s (32 atoms, 9 k-points) to 59 s (40 atoms, 9 k-points) on 16 vCPUs, summing to 33 min.", "r²SCAN+rVV10 single point, 16 runs (24 atoms, 9 k-points): 23 to 44 s each on 4 vCPUs (AMD EPYC), summing to 8.3 min.", "r²SCAN DFPT permittivity and Born charges with their ground state (8 atoms, 5×5×5 k-mesh, 7×7×7 k-mesh for the density and further k-points of its own for the field's response): 42 s on 16 vCPUs (AMD EPYC).", "phono3py and FourPhonon, phonon Boltzmann transport with three-phonon scattering and randomly sampled four-phonon processes, after a fit of force constants to given forces (8 atoms, 1,210 three-phonon q-points): 2.5 min on 16 vCPUs (Intel Xeon).", "Together these used 10 vCPU-hours."]}}